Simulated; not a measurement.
{"formula": "CrNiRh2", "space_group": "P4/mmm", "property": "electric field gradients and quadrupole couplings", "method": {"name": "r²SCAN", "program": "our DFT code", "known_error": "In our tests on 74 crystals, none a known magnet or with a U, 83 quadrupole couplings lay typically 10% from the measured ones, but small ones can be far off, and in four salts with nearly degenerate d orbitals Fe's Mössbauer splittings were mostly 1.6 to 3 times too large."}, "notes": ["The gradients are for atoms at rest. Vzz is the tensor's principal value of largest size. A coupling is the size of eQVzz/h, for the isotope's tabulated quadrupole moment Q (Stone, IAEA, INDC(NDS)-0833, 2021).", "The gradient at Ni is less sure than the known error says. In our repeats of gradients over 0.3 × 10²¹ V/m² that passed our other checks, our DFT code's and VASP's sizes differed by over a quarter at 17 of 48 sites of Ni and 12 of 44 of Ir, against 4% of all others.", "The gradients are those of the magnetic state, whose order, uneven filling of the orbitals or slight distortion can give a site a gradient or an asymmetry that the structure's symmetry forbids. Where it makes a site's atoms differ, the largest is given. An NQR line leaves out the hyperfine field of that order, which would split it.", "The remaining notes are on the crystal's structure and ground state.", "r²SCAN puts the magnetic metals Cr, Fe and Co too low in energy beside many of their compounds, so one that has been made can seem unstable, most of all where that element is among its competing phases.", "r²SCAN can give a metal moments that are too large, or that the real one lacks, and can choose the wrong order."], "caution": "Some of these results are doubtful; see the notes after them.", "values": {"sites": {"Cr": {"Vzz_1e21_V_per_m2": -1.52, "asymmetry": 0.0, "Vzz_axis": "along c", "isotope": "53Cr", "quadrupole_coupling_size_MHz": 5.5, "highest_NQR_line_MHz": 2.75}, "Ni": {"Vzz_1e21_V_per_m2": -1.89, "asymmetry": 0.0, "isotope": "61Ni", "quadrupole_coupling_size_MHz": 7.42, "highest_NQR_line_MHz": 3.71}, "Rh": {"Vzz_1e21_V_per_m2": -2.83, "asymmetry": 0.98}}}, "structure": {"cell": {"a": 3.768, "c": 3.622}, "sites": [["Cr", "1a", 0, 0, 0], ["Ni", "1c", 0.5, 0.5, 0], ["Rh", "2e", 0, 0.5, 0.5]], "relaxed_in": "r²SCAN", "starting_structure": "a calculated one, made by putting other elements into a structure from the Materials Project or the Crystallography Open Database and relaxing it with the learned potential PET-OMat"}, "ground_state": {"method": "r²SCAN", "program": "our DFT code", "energy_above_hull_meV_per_atom": 28, "magnetic_order": "ferrimagnetic"}, "notes_on_the_results": {"notes": ["By Löwdin's projections, Cr's d orbitals hold 4.95 electrons, and dxy + dx²−y² − (dxz + dyz)/2 − dz² is −0.04, with z along the axis of Vzz. These counts move charge from anions to cations, so they compare only between sites with like neighbours, and to about 0.03 electron. A positive imbalance makes Vzz more positive, but uneven p orbitals, which aren't counted, often outweigh it.", "At Ni and Rh, a coarser mesh of k-points may change the gradient by up to a quarter, or by 0.04 × 10²¹ V/m² where it is small.", "Where the asymmetry is near 1, Vzz's sign and axis say little."]}, "run_times": {"this_property": ["Our DFT code, r²SCAN single point with electric field gradients, 2 runs (4 atoms, spin-polarised): 54 s (7,680 k-points) and 1.7 min (18,900 k-points) on 16 vCPUs (AMD EPYC).", "Our DFT code, r²SCAN single point (4 atoms, 4,050 k-points, spin-polarised): 92 s on 4 vCPUs (AMD EPYC).", "Together these used 48 vCPU-minutes."]}}